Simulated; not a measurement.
{"formula": "Ga2SiTe", "space_group": "I-42d", "property": "surface energy and band edges", "of": {"face": "(1 1 0)", "termination": "Ga, with SiTe at 0.21 Å beneath it as cut"}, "method": {"name": "r²SCAN+rVV10 on a slab, with HSE06 for the band edges that are marked so", "program": "dft", "known_error": "In our tests on ten faces, ionisation energies were on average 0.4 eV off in HSE06 and 0.8 in r²SCAN, and up to 1.1 and 1.7 too low (MgO), and seven faces' affinities 0.3 and 0.4 eV off on average, and up to 0.9 and 1.2; the surface energy is untested."}, "notes": ["The band edges are the crystal's own, and leave out the face's states in the gap.", "The cut breaks 4.1 Ga–Si (2.39 Å) and 4.1 Ga–Te (2.73 Å) bonds per nm², for the two new faces together.", "The slab is bare and stoichiometric. A learned potential (PET-OMat) chose its cut and starting positions, from which r²SCAN+rVV10 relaxed it, with its middle held. A reconstruction may have been missed.", "The remaining notes are on the crystal's structure and ground state.", "Without spin–orbit coupling, a narrow gap in r²SCAN+rVV10 of a compound of Sb, Te, Hg or Tl can be too wide as well as too narrow.", "With spin–orbit coupling a gap in r²SCAN+rVV10 is usually too narrow, so it needn't be nearer the real one than the gap without."], "values": {"surface_energy_J_per_m2": 0.81, "ionisation_energy_eV": 4.92, "electron_affinity_eV": 3.88, "ionisation_energy_hse06_eV": 5.08, "electron_affinity_hse06_eV": 3.66, "gap_at_face_eV": 0.78, "empty_surface_states_below_conduction_bottom_eV": 0.27, "tensile_surface_stress_averaged_over_directions_N_per_m": 0.6, "outer_atoms_move_out_from_slab_middle_A": {"Ga": -0.59}}, "structure": {"cell": {"a": 5.882, "c": 11.786}, "sites": [["Ga", "8d", 0.2003, 0.25, 0.125], ["Si", "4a", 0, 0, 0], ["Te", "4b", 0, 0, 0.5]], "relaxed_in": "r²SCAN+rVV10", "starting_structure": "a calculated one from the Alexandria database", "slab": {"atoms": 40, "thickness_A": 20.8, "surface_cell": {"a": 7.21, "b": 7.21, "gamma": 109.6}}}, "ground_state": {"method": "r²SCAN+rVV10", "program": "dft", "energy_above_hull_meV_per_atom": 28, "magnetic_order": "none"}, "notes_on_the_results": {"notes": ["The values leave out spin–orbit coupling, which takes the crystal's gap from 1.04 to 0.90 eV, and can move both band edges."]}, "run_times": {"this_property": ["The learned potential PET-OMat, first guess at the structure, which DFT may not use (8 atoms): 8 s on 4 vCPUs (AMD EPYC).", "The learned potential PET-OMat, screening and relaxations of candidate slabs, 3 runs (at most 128 atoms): from 69 s (1 face) to 6.9 min (13 faces) on 16 vCPUs, summing to 9.5 min.", "r²SCAN+rVV10 relaxation in a fixed cell (24 atoms, 9 k-points, cell with vacuum, 5 steps): 4 s on one H100 GPU.", "r²SCAN+rVV10 relaxation in a fixed cell (40 atoms, 16 k-points, cell with vacuum, 6 steps): 2.8 min on 16 vCPUs (Intel Xeon).", "r²SCAN+rVV10 single point, 4 runs: from 10 s (8 atoms, 150 k-points) to 1.7 min (40 atoms, 16 k-points, cell with vacuum) on 4 vCPUs, summing to 2.9 min.", "r²SCAN+rVV10 single point (16 atoms, 105 k-points): 3 s on one H100 GPU.", "r²SCAN+rVV10 single point with band energies, 3 runs (cell with vacuum): from 48 s (32 atoms, 25 k-points, bands at 28 k-points) to 2.3 min (64 atoms, 15 k-points, bands at 18 k-points) on 16 vCPUs (AMD EPYC), summing to 4.1 min.", "r²SCAN+rVV10 single point with band energies (8 atoms, 75 k-points, bands at 1 k-point): 8 s on 4 vCPUs (Intel Xeon Platinum 8488C).", "HSE06 single point with band energies (8 atoms, 75 k-points, bands at 4 k-points): 20 s on 16 vCPUs (AMD EPYC).", "r²SCAN+rVV10 single point, 5 runs: from 12 s (8 atoms, 60 k-points) to 31 s (24 atoms, 9 k-points, cell with vacuum) on 4 vCPUs, summing to 1.8 min.", "r²SCAN+rVV10 single point, 11 runs: from 16 s (24 atoms, 25 k-points, cell with vacuum) to 2.7 min (64 atoms, 49 k-points, cell with vacuum) on 16 vCPUs (AMD EPYC), summing to 9.2 min.", "HSE06 single point, 3 runs (cell with vacuum): from 40 s (24 atoms, 9 k-points) to 3.0 min (48 atoms, 6 k-points) on 16 vCPUs (AMD EPYC), summing to 4.8 min.", "r²SCAN+rVV10 relaxation in a fixed cell, 4 runs (cell with vacuum): from 18 s (24 atoms, 9 k-points, 5 steps) to 68 s (48 atoms, 6 k-points, 10 steps) on 16 vCPUs (AMD EPYC), summing to 3.2 min.", "r²SCAN+rVV10 single point with band energies (8 atoms, 32 k-points, bands at 1 k-point): 4 s on 4 vCPUs (AMD EPYC 9R45).", "Together these used 9.4 vCPU-hours and 7 s of an H100.", "These runs were for 5 cuts of its faces together."]}}